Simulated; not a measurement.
{"formula": "YZnAsO", "space_group": "P4/nmm", "property": "point defect", "of": {"defect": "Cr on Zn's site"}, "method": {"name": "HSE06 supercell at one k-point, with the atoms held where r²SCAN left them after a search in PBEsol, and corrected for its size", "program": "VASP 6.6.1, with our DFT code for the band gap and the permittivities, and pydefect 0.10.1 for the correction", "known_error": "Twelve levels of V to Ni in five semiconductors, none an oxide or halide, lay 0.2 eV too near the valence band on average and up to 0.75."}, "notes": ["Charges from +4 to −4 were calculated, in a supercell of 64 atoms whose images lie 11.1 Å apart. There, at one mean-value k-point, away from Γ, VASP relaxed 49 defect structures with PBEsol, and then, with r²SCAN, the best at each charge that the defect held. A relaxation stops, often at its first step in the second functional, once it is predicted to gain under 4 meV more in the first or 8 meV in the second, and that gain is counted. One that runs out of steps may have up to 50 meV left. The size correction (after Kumagai and Oba) uses a static permittivity of 18 to 29 by axis.", "Where Cr has a partly filled d or f shell, its levels are less sure, since its structures and spins come from semilocal functionals, and a hybrid too can misplace such a shell.", "Only the nearest neighbours are listed, so longer bonds may be left out.", "The remaining notes are on the crystal's structure and ground state.", "The gap in r²SCAN is typically 20 to 30% too narrow, by our tests."], "caution": "Some of these results are doubtful; see the notes after them.", "values": {"host_band_gap_eV": 1.79, "stable_charges": null, "transition_levels": [{"charges": "+1/0", "above_valence_band_eV": null, "below_conduction_band_eV": null}, {"charges": "0/-1", "above_valence_band_eV": 0.69, "below_conduction_band_eV": 1.1}]}, "structure": {"origin_choice": 2, "cell": {"a": 3.938, "c": 8.88}, "sites": [["Y", "2c", 0.25, 0.25, 0.3783], ["Zn", "2a", 0.75, 0.25, 0], ["As", "2c", 0.25, 0.25, 0.8197], ["O", "2b", 0.75, 0.25, 0.5]], "relaxed_in": "r²SCAN", "starting_structure": "a calculated one from the Materials Project"}, "ground_state": {"method": "r²SCAN", "program": "our DFT code", "energy_above_hull_meV_per_atom": 0, "magnetic_order": "none"}, "notes_on_the_results": {"notes": ["VASP then ran HSE06 on seven of the defect's structures and on the perfect cell, with the atoms held. Those are the states that were stable in r²SCAN or might become so, with any other spin that lay lowest in PBEsol but that neither of the two could hold, and the hybrid hasn't tested any other charge. The valence-band top is the perfect cell's highest level, moved by r²SCAN's step from its k-point to the true top, and the gap of 1.8 eV is HSE06's by our DFT code.", "A carrier is widely spread in the hybrid. In so small a cell its exchange with itself and the size correction then make its level too deep, so that isn't settled.", "As the Fermi level rises through the gap, the defect's charge seems to go from +1 to 0, then −1. (+1/0) isn't settled, and came out 0.20 eV above the valence-band top and 1.59 eV below the conduction-band bottom. (0/−1) lies 0.69 eV above the valence-band top and 1.10 eV below the conduction-band bottom.", "Counting from the valence-band top, the study from r²SCAN's energies, in the same gap, has (+1/0) at 0.35 eV; (0/−1) at 0.54 eV.", "At a charge of +1, with three unpaired electrons and 86% of the atoms' spin on one Cr, it has 4 As at 2.49 Å and 4 Zn at 2.80 to 2.82 Å, where Zn had 4 As at 2.54 Å and 4 Zn at 2.78 Å. At a charge of 0, with four unpaired electrons and 91% of the atoms' spin on one Cr, it has 4 As at 2.54 to 2.59 Å and 4 Zn at 2.78 Å, where Zn had 4 As at 2.54 Å and 4 Zn at 2.78 Å. At a charge of −1, with five unpaired electrons and 93% of the atoms' spin on one Cr, it has 4 As at 2.62 Å and 4 Zn at 2.75 Å, where Zn had 4 As at 2.54 Å and 4 Zn at 2.78 Å.", "In HSE06 some of the charge is in a band at a charge of +4, so that state is left out.", "At a charge of +1 a carrier has a wide orbital, which in so small a cell gains up to 0.12 eV too much by exchange with itself, so it may be bound that much less."]}, "run_times": {"this_property": ["Our DFT code, r²SCAN single point (8 atoms, 64 k-points): 6 s on 4 vCPUs (AMD EPYC).", "Our DFT code, HSE06 single point with band energies (8 atoms, 64 k-points, bands at 1 k-point): 26 s on 16 vCPUs (AMD EPYC).", "Our DFT code, r²SCAN single point with band energies (8 atoms, 128 k-points, bands at 4 k-points): 5 s on 4 vCPUs (AMD EPYC).", "Our DFT code, r²SCAN DFPT Γ-point phonons, permittivity and Born charges with their ground state (8 atoms, 100 k-points, 500-point k-mesh for the density and further k-points of its own for the field's response): 59 s on 16 vCPUs (AMD EPYC).", "pydefect, finite-size charge corrections, 60 runs: 2 to 4 s each on 4 vCPUs, summing to 2.2 min.", "Its runs, timed or not, include those on the perfect crystal, and the semilocal search for the defect's structures."]}}